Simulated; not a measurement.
{"formula": "Li3BS3", "space_group": "Pnma", "property": "point defect", "of": {"defect": "P on S's site", "site": ["S", "4c", 0.2976, 0.25, 0.1584]}, "method": {"name": "HSE06 supercell at one k-point, with the atoms held where r²SCAN left them after a search in PBEsol, and corrected for its size", "program": "VASP 6.6.1, with our DFT code for the band gap and the permittivities, and pydefect 0.10.1 for the correction"}, "notes": ["Only the nearest neighbours are listed, so longer bonds may be left out.", "The remaining notes are on the crystal's structure and ground state.", "The gap in r²SCAN is typically 20 to 30% too narrow, by our tests."], "caution": "Some of these results are doubtful; see the notes after them.", "structure": {"cell": {"a": 8.117, "b": 10.099, "c": 6.164}, "sites": [["Li", "4c", 0.0045, 0.25, 0.0479], ["Li", "8d", 0.17, 0.5095, 0.6039], ["B", "4c", 0.3809, 0.25, 0.8824], ["S", "4c", 0.2976, 0.25, 0.1584], ["S", "8d", 0.078, 0.5939, 0.2417]], "relaxed_in": "r²SCAN", "starting_structure": "a measured one from the Crystallography Open Database"}, "values": {"host_band_gap_eV": 4.13, "stable_charges": [2, 1, 0, -1], "transition_levels": [{"charges": "+2/+1", "above_valence_band_eV": 0.45, "below_conduction_band_eV": 3.68}, {"charges": "+1/0", "above_valence_band_eV": 1.41, "below_conduction_band_eV": 2.73}, {"charges": "0/-1", "above_valence_band_eV": 2.09, "below_conduction_band_eV": 2.05}]}, "ground_state": {"method": "r²SCAN", "program": "our DFT code", "energy_above_hull_meV_per_atom": 0, "magnetic_order": "none"}, "notes_on_the_results": {"notes": ["Charges from +3 to −1 were calculated, in a supercell of 56 atoms whose images lie 10.2 Å apart. There, at one mean-value k-point, away from Γ, VASP relaxed 17 defect structures with PBEsol, and then, with r²SCAN, the best at each charge that the defect held. A relaxation stops, often at its first step in the second functional, once it is predicted to gain under 4 meV more in the first or 8 meV in the second, and that gain is counted. One that runs out of steps may have up to 50 meV left. The size correction (after Kumagai and Oba) uses a static permittivity of 5.4 to 7.3 by axis. Of two sites it is on the one that is lowest at a charge of −1, by 0.09 eV in PBEsol. Its other charges were started only there, and on another site its levels may differ.", "VASP then ran HSE06 on five of the defect's structures and on the perfect cell, with the atoms held. Those are the states that were stable in r²SCAN or might become so, and the hybrid hasn't tested any other charge. The valence-band top is the perfect cell's highest level, moved by r²SCAN's step from its k-point to the true top, and the gap of 4.1 eV is HSE06's by our DFT code.", "As the Fermi level rises through the gap, the defect's charge goes from +2 to +1, then 0, then −1. (+2/+1) lies 0.45 eV above the valence-band top and 3.68 eV below the conduction-band bottom. (+1/0) lies 1.41 eV above the valence-band top and 2.73 eV below the conduction-band bottom. (0/−1) lies 2.09 eV above the valence-band top and 2.05 eV below the conduction-band bottom.", "Counting from the valence-band top, the study from r²SCAN's energies, in the same gap, has (+2/+1) at 0.44 eV; (+1/0) at 1.28 eV; (0/−1) at 2.13 eV.", "At a charge of −1, it has 1 B at 1.87 Å and 4 Li at 2.43 to 2.46 Å, where S had 1 B at 1.83 Å and 4 Li at 2.47 Å, and lies 0.3 Å off the site. At a charge of 0, with one unpaired electron and 68% of the atoms' spin on one P, it has 1 B at 1.86 Å and 2 Li at 2.51 Å, where S had 1 B at 1.83 Å and 4 Li at 2.47 Å (of which 2 Li are now 2.75 Å away). At a charge of +1, it has 1 B at 1.82 Å and 2 Li at 2.57 to 2.62 Å, where S had 1 B at 1.83 Å and 4 Li at 2.47 Å (of which 2 Li are now 2.67 to 3.56 Å away), and lies 0.4 Å off the site, and 2 Li atoms have moved 0.8 to 0.9 Å away from the defect's site. At a charge of +2, with one unpaired electron and 66% of the atoms' spin on one P, it has 1 B at 1.92 Å, 1 S at 2.14 Å and 1 Li at 2.46 Å, where S had 1 B at 1.83 Å and 4 Li at 2.47 Å (of which 3 Li are now 3.13 to 4.37 Å away), and lies 1.7 Å off the site, and one Li atom has moved 1.5 Å off its site.", "In the study in r²SCAN, the last hole at a charge of +2 is bound hardly more deeply, if at all, than one that traps itself in the perfect crystal, which gains 0.45 eV with its self-interaction avoided. So it may belong or pass to the host, and that charge may not be stable. HSE06 often makes so wide a gap too narrow, by a few tenths of an eV or, in the widest, by over 2 eV, so levels may lie further from one edge or both than is given, and one just inside the true gap may be missed.", "The remaining notes are on the crystal's structure and ground state.", "Only estimates put some other structures of this formula higher, so one may still be lower. They rest partly on a stored DFT result in ABINIT's r²SCAN, shifted by a fit to the scale of our DFT code's r²SCAN, and partly on a structure that a learned potential relaxed, and DFT didn't."], "on_the_method": {"known_error": "Only two deep acceptors' levels were checked, which were 0.06 and 0.13 eV deeper than measured."}}, "run_times": {"this_property": ["Our DFT code, r²SCAN single point (28 atoms, 24 k-points): 9 s on 4 vCPUs (AMD EPYC).", "Our DFT code, HSE06 single point with band energies (28 atoms, 12 k-points, bands at 4 k-points): 93 s on 16 vCPUs (AMD EPYC).", "Our DFT code, r²SCAN single point with band energies (28 atoms, 54 k-points, bands at 4 k-points): 5 s on 16 vCPUs (AMD EPYC).", "Our DFT code, r²SCAN DFPT Γ-point phonons, permittivity and Born charges with their ground state (28 atoms, 24 k-points, further k-points of its own for the field's response): 48 s on 16 vCPUs (AMD EPYC).", "pydefect, finite-size charge corrections, 22 runs: 2 to 8 s each on 4 vCPUs (AMD EPYC), summing to 1.7 min.", "Its runs, timed or not, include those on the perfect crystal, and the semilocal search for the defect's structures."]}}